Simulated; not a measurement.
{"formula": "Sr3La2Co4FeO15", "space_group": "P1", "property": "plasma frequency and Fermi velocity", "method": {"name": "r²SCAN+U (U = 2.3 eV on Co and 2.5 eV on Fe)", "program": "The DFT code and BoltzTraP2 26.3.1", "known_error": "In our tests on 28 metals, its plasma frequencies missed the measured ones by 13% in the median and were mostly too high, most of all in the magnets Fe and FeSn, at 1.7 and 2.6 times the measured."}, "notes": ["BoltzTraP2 interpolated the bands from 1072 irreducible k-points. The sums over the Fermi surface are at 300 K, without spin–orbit coupling. The plasma frequency is Drude's, unscreened. All electrons are taken to have one mean free path λ, which isn't calculated. Correlations that make electrons heavier are left out.", "These figures depend on the U, and this method can leave a real Mott insulator metallic.", "These are the figures of the magnetic order that is given, and can change much with that order.", "The remaining notes are on the crystal's structure and ground state.", "r²SCAN+U can choose the wrong magnetic order, or give one to a crystal that really has none.", "With a U, an order of the d orbitals can distort a crystal far more than it really does."], "caution": "Some of these results are doubtful; see the notes after them.", "structure": {"cell": {"a": 5.432, "b": 5.44, "c": 11.483, "alpha": 103.05, "beta": 90.09, "gamma": 119.87}, "sites": [["Sr", "1a", 0, 0, 0], ["Sr", "1a", 0.1911, 0.3826, 0.595], ["Sr", "1a", 0.3908, 0.7922, 0.1946], ["La", "1a", 0.602, 0.1936, 0.7994], ["La", "1a", 0.7859, 0.5817, 0.3937], ["Co", "1a", 0.3022, 0.5932, 0.8991], ["Co", "1a", 0.4903, 0.9872, 0.4974], ["Co", "1a", 0.6925, 0.395, 0.0964], ["Co", "1a", 0.8987, 0.7889, 0.6949], ["Fe", "1a", 0.0919, 0.1876, 0.2953], ["O", "1a", 0.1255, 0.6742, 0.7901], ["O", "1a", 0.1298, 0.1881, 0.7974], ["O", "1a", 0.1617, 0.8666, 0.5884], ["O", "1a", 0.2876, 0.0669, 0.3923], ["O", "1a", 0.3174, 0.5912, 0.4002], ["O", "1a", 0.401, 0.2914, 0.1981], ["O", "1a", 0.4873, 0.5059, 0.9986], ["O", "1a", 0.4957, 0.0103, 0.9908], ["O", "1a", 0.6398, 0.7001, 0.8012], ["O", "1a", 0.6638, 0.3806, 0.5918], ["O", "1a", 0.6801, 0.9107, 0.608], ["O", "1a", 0.7987, 0.099, 0.4021], ["O", "1a", 0.8819, 0.7846, 0.1991], ["O", "1a", 0.8958, 0.3056, 0.2012], ["O", "1a", 0.9711, 0.4905, 0.9898]], "relaxed_in": "r²SCAN+U (U = 2.3 eV on Co and 2.5 eV on Fe)", "starting_structure": "a calculated one from the Materials Project"}, "values": {"plasma_frequency_eV": 1.32, "rms_fermi_velocity_1e5_m_per_s": 3.23, "resistivity_times_mean_free_path_1e-16_ohm_m2": 99.3, "lowest_plasma_frequency_eV": 1.13, "highest_plasma_frequency_eV": 1.49, "resistivity_times_mean_free_path_along_best_axis_1e-16_ohm_m2": 76.8, "resistivity_times_mean_free_path_along_worst_axis_1e-16_ohm_m2": 134, "spin_polarisation_of_current_percent": 100}, "ground_state": {"method": "r²SCAN+U", "program": "dft", "energy_above_hull_meV_per_atom": 25, "magnetic_order": "ferromagnetic", "kind_of_order_is_decided_in_this_method": false}, "notes_on_the_results": {"notes": ["The plasma frequency is 1.49 eV at 9° from the normal to the ab plane, 1.31 at 19° from the normal to the ac plane and 1.13 at 11° from a, with a root mean square of 1.32.", "The resistivity times λ is 76.8 × 10⁻¹⁶ Ω m² at 9° from the normal to the ab plane, 103 at 21° from b and 134 at 12° from a, with a harmonic mean of 99.3.", "The mean plasma frequency is 1.32 eV for the majority spin and 0.00 eV for the minority spin, which add in squares. In these sums the two spins have 0.07 and 0.00 states per eV and atom. With one relaxation time, the current's spin polarisation is 100%, in favour of the majority spin.", "In this method it has few carriers, whose number rests on a slight overlap of the bands, so these figures are only rough.", "The remaining notes are on the crystal's structure and ground state.", "The crystal's relaxation began in space group R3m with 25 atoms in the primitive cell, and didn't keep that symmetry.", "The crystal comes out as a metal with its U, which suits insulators: a U favours moments, and an order of charges or orbitals that would open a gap can be missed."]}, "run_times": {"this_property": ["r²SCAN+U single point with band energies, 7 runs (25 atoms, 360 k-points, spin-polarised): from 4.3 min (bands at 320 k-points) to 6.4 min (bands at 362 k-points) on 16 vCPUs (AMD EPYC), summing to 37 min.", "BoltzTraP2, band interpolation and Boltzmann transport, 3 runs (25 atoms, 5 bands): from 3 s (146 irreducible k-points) to 6 s (1,072 irreducible k-points) on 4 vCPUs (AMD EPYC), summing to 12 s.", "Together these used 10 vCPU-hours."]}}